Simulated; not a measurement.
{"formula": "LiAuAl", "space_group": "P6_3/mmc", "property": "plasma frequency and Fermi velocity", "method": {"name": "r²SCAN", "program": "The DFT code and BoltzTraP2 26.3.1", "known_error": "In our tests on 28 metals, its plasma frequencies missed the measured ones by 13% in the median and were mostly too high, most of all in the magnets Fe and FeSn, at 1.7 and 2.6 times the measured."}, "notes": ["BoltzTraP2 interpolated the bands from 2737 irreducible k-points. The sums over the Fermi surface are at 300 K, without spin–orbit coupling. The plasma frequency is Drude's, unscreened. All electrons are taken to have one mean free path λ, which isn't calculated. Correlations that make electrons heavier are left out."], "caution": "The crystal's structure or ground state is in some doubt; see the notes after the results.", "values": {"plasma_frequency_eV": 7.29, "rms_fermi_velocity_1e5_m_per_s": 10.9, "resistivity_times_mean_free_path_1e-16_ohm_m2": 10.4, "lowest_plasma_frequency_eV": 7.2, "highest_plasma_frequency_eV": 7.45, "resistivity_times_mean_free_path_along_best_axis_1e-16_ohm_m2": 10.3, "resistivity_times_mean_free_path_along_worst_axis_1e-16_ohm_m2": 10.4}, "structure": {"cell": {"a": 4.458, "c": 5.469}, "sites": [["Li", "2a", 0, 0, 0], ["Au", "2c", "1/3", "2/3", 0.25], ["Al", "2d", "1/3", "2/3", 0.75]], "relaxed_in": "r²SCAN", "starting_structure": "a calculated one from the Open Quantum Materials Database"}, "ground_state": {"method": "r²SCAN", "program": "dft", "energy_above_hull_meV_per_atom": 0, "magnetic_order": "none"}, "notes_on_the_results": {"notes": ["The plasma frequency is 7.20 eV in the ab plane and 7.45 along c, with a root mean square of 7.29. On their own k-mesh, these sums have 0.27 states per eV and atom at the Fermi level.", "The resistivity times λ is 10.4 × 10⁻¹⁶ Ω m² in the ab plane and 10.3 along c, with a harmonic mean of 10.4.", "The remaining notes are on the crystal's structure and ground state.", "Learned potentials relaxed some other structures of this formula and put them higher, and DFT didn't calculate them, so one may still be lower."]}, "run_times": {"this_property": ["r²SCAN single point with band energies, 6 runs (6 atoms, 567 k-points): from 11 s (bands at 80 k-points) to 28 s (bands at 320 k-points) on 4 vCPUs (Intel Xeon), summing to 1.7 min.", "r²SCAN single point with band energies, 4 runs (6 atoms, 567 k-points): from 7 s (bands at 432 k-points) to 13 s (bands at 1,105 k-points) on 16 vCPUs (Intel Xeon), summing to 43 s.", "BoltzTraP2, band interpolation and Boltzmann transport, 5 runs (6 atoms, 6 bands): from 14 s (189 irreducible k-points) to 73 s (2,737 irreducible k-points) on 4 vCPUs (AMD EPYC), summing to 2.3 min.", "Together these used 27 vCPU-minutes."]}}